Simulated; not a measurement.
{"material": "amorphous SiO₂/largely crystalline HfO₂ with an oxide layer of Sc", "family": "dipole layers between amorphous silica and largely crystalline hafnia", "design": {"dopant": "Sc", "codopant": null, "share": 50}, "added_cations_1e14_per_cm2": {"Sc": 7.26}, "method": "Learned potentials made this structure. NEP89 quenched the two films, and PET-MAD relaxed them, and then, with every mass set to 25 u, melted the middle of the stack at 5000 K, held it at 3200 K for 4.5 ps, cooled it to 1400 K in 9 ps and then to 100 K, and relaxed it. r²SCAN at 500 eV (PAW, Γ point, dipole correction) then relaxed it for up to 12 steps, towards 0.12 eV/Å. Atoms tagged 0 stayed where the potentials put them, and those tagged 2 moved as one body. The undoped stacks' and crystalline oxides' values were calculated beforehand in the DFT code, with the same PAW files. A threshold shift is the vacuum step of a blank, which is the same stack with a layer of HfO₂, less this stack's.", "check_against_measurements": "This method missed its check: for six elements, differences between mean shifts were 0.32 V off, where 0.25 was allowed and predicting no change gives 0.44. That supports a large change's direction, and not its size. The other quantities are unchecked. Measured with Sc alone, in other stacks: −0.05 V for a whole film of its oxide, with fixed charge taken out (Adachi et al., ECS Transactions 11(4), 157, 2007).", "limits": "There is no silicon channel, gate metal or fixed charge, and the layer was put at the interface by hand. The potentials have no explicit long-range electrostatics. PET-MAD's energies favour large dipoles more than r²SCAN's do, so it probably exaggerates differences between layers. The slab's free faces can set its gap. The melt's height is fixed by an assumed volume for each oxide, which the added thickness mostly repeats.", "note": "This is one small glass. Its step scatters from glass to glass by 0.6 to 1.2 V, depending on the layer, so only the mean of many is a prediction. A state's shares are as the DFT code divides it among the atoms, and another division would give other shares.", "zero_of_the_shifts": "The blank only adds HfO₂ to HfO₂, which should shift nothing, yet its vacuum step lies 0.26 ± 0.05 V from that of the stack with no layer, for an unknown cause. So the zero of these shifts is unsure by about that much, and those from the blank were mostly more negative than the measured ones. This layer's mean shift is negative from the blank and positive from the stack with no layer, so the calculation doesn't show which way it moves a threshold.", "threshold_shift_of_all_cells_V": {"mean": -0.062, "standard_error": 0.065, "cells": 127, "mean_from_the_stack_with_no_layer": 0.209}, "r2SCAN": {"vacuum_step_hafnia_less_silica_eV": -2.674, "slab_gap_eV": 3.552, "highest_filled_state_shares": {"O": 0.92, "Si": 0.02, "Hf": 0.0, "Sc": 0.06}, "lowest_empty_state_shares": {"O": 0.39, "Si": 0.0, "Hf": 0.6, "Sc": 0.01}, "threshold_shift_V": 1.758, "largest_force_left_eV_per_angstrom": 0.117, "dopants": {"Sc": {"effective_coordination_number": 4.62, "oxygen_bond_angstrom": 2.046, "share_of_its_oxygens_on_Si": 0.47, "share_of_its_oxygens_on_Hf": 0.63}}, "Si_O_Si_bridges": 40, "oxygens_on_one_Si": 16, "O_O_bonds": 0}, "structure_from_the_learned_potentials": {"cell_angstrom": [10.5, 10.5, 29.0], "elements": "O O O O O O O O O O Si O O Si O Si O Si Si Si O O Si O Si Si O O O O O O O O O Si Si Si Si O O O O Si Si Si Si O O O O O O Si O Si Si Si O Si Si O O O Si O O O O O O O O O Hf O O Hf O O O O Hf Hf O Hf Hf O O O O O O O Hf Hf Hf O O O Hf O O O O Hf O O O O O Hf Hf O O O O Hf O O O Hf Hf O O Hf Hf O O O Hf O Hf O O Hf Hf O Hf O Hf O O O O Sc O Sc O Sc O O Sc O Sc Sc Sc O O O O O Sc O", "tags": "11111101011001100110110011000111111010000000110010101101010001010100000021221212222211112112111112211221111222121222221121212211222221111121221111111111111111111111", "positions_angstrom": [[1.995, 5.508, 11.454], [3.8, 6.504, 13.2], [9.726, 9.886, 11.026], [1.305, 0.596, 10.124], [9.909, 4.933, 11.139], [0.522, 4.726, 13.497], [4.453, 9.65, 6.863], [10.468, 3.28, 15.478], [8.537, 1.467, 6.414], [8.514, 7.072, 10.717], [3.552, 5.55, 11.941], [7.376, 3.233, 5.101], [0.946, 4.693, 7.103], [4.066, 2.486, 12.372], [5.59, 0.064, 10.613], [6.876, 3.673, 9.024], [5.668, 2.308, 6.626], [5.058, 9.551, 14.545], [1.779, 2.116, 10.406], [7.638, 4.477, 6.142], [7.545, 4.678, 10.077], [6.962, 2.111, 9.526], [7.037, 1.801, 5.886], [3.736, 7.984, 8.922], [0.304, 1.859, 16.112], [10.434, 10.303, 9.673], [4.227, 7.091, 6.515], [0.634, 2.072, 6.694], [2.06, 8.692, 6.996], [9.02, 7.676, 13.866], [4.029, 4.09, 12.424], [4.318, 5.941, 10.583], [9.986, 6.353, 16.051], [1.015, 2.977, 11.573], [8.317, 5.095, 14.445], [10.15, 5.696, 7.126], [8.74, 6.597, 14.976], [1.544, 3.213, 7.432], [5.978, 0.838, 9.273], [6.539, 0.26, 5.509], [0.088, 8.867, 8.828], [5.784, 6.479, 8.491], [7.687, 3.846, 7.64], [4.573, 2.698, 7.752], [5.87, 9.358, 11.636], [4.901, 7.125, 9.693], [0.469, 8.68, 7.246], [9.09, 5.178, 6.001], [5.75, 8.03, 10.738], [5.279, 3.87, 8.666], [1.304, 0.943, 15.21], [10.352, 9.984, 6.471], [3.289, 2.019, 11.018], [2.904, 1.086, 14.965], [9.738, 0.863, 8.601], [0.779, 4.564, 11.899], [5.798, 6.813, 6.884], [8.871, 5.65, 10.111], [4.536, 1.378, 8.708], [9.944, 0.983, 7.0], [3.575, 8.362, 7.333], [7.31, 9.674, 12.311], [6.461, 5.6, 6.055], [7.544, 6.847, 16.07], [6.073, 9.755, 6.726], [3.219, 1.988, 13.702], [9.519, 5.755, 8.62], [6.605, 8.215, 6.574], [3.15, 3.108, 7.091], [6.627, 10.364, 8.141], [1.504, 2.949, 9.02], [10.481, 7.232, 6.729], [4.552, 1.304, 22.082], [9.811, 10.07, 20.18], [1.05, 8.025, 23.471], [1.047, 9.279, 21.888], [6.605, 2.681, 20.0], [6.298, 5.441, 22.371], [7.823, 2.404, 14.99], [1.052, 6.554, 22.084], [6.298, 4.066, 23.841], [8.046, 9.281, 21.888], [9.799, 5.443, 22.371], [4.551, 2.774, 23.473], [2.514, 2.587, 19.618], [1.1, 4.055, 19.628], [2.674, 1.0, 18.234], [8.236, 4.742, 17.912], [8.049, 6.557, 22.081], [9.795, 5.402, 20.116], [3.602, 9.629, 17.788], [1.052, 4.028, 21.891], [0.847, 4.956, 17.88], [6.274, 10.359, 20.353], [4.459, 3.569, 16.677], [1.218, 8.99, 19.86], [7.347, 0.97, 16.56], [2.801, 1.626, 23.899], [2.799, 4.067, 23.85], [5.583, 4.851, 15.688], [8.056, 3.957, 19.778], [9.795, 1.628, 23.898], [2.801, 6.878, 23.899], [9.831, 2.844, 19.689], [3.015, 4.462, 15.656], [6.263, 7.803, 17.208], [3.124, 7.905, 19.693], [6.299, 9.318, 23.846], [8.05, 1.309, 22.073], [4.55, 6.556, 22.08], [2.256, 6.935, 15.775], [9.797, 0.192, 22.372], [4.686, 2.886, 20.03], [6.298, 6.875, 23.898], [9.799, 6.877, 23.897], [4.555, 9.28, 21.886], [4.546, 4.029, 21.89], [2.799, 0.192, 22.371], [2.775, 5.282, 20.274], [4.559, 1.181, 19.002], [1.048, 1.304, 22.088], [4.545, 9.578, 19.64], [4.551, 8.025, 23.471], [3.588, 10.139, 14.932], [2.8, 9.318, 23.84], [8.049, 2.776, 23.467], [7.867, 9.487, 19.552], [6.283, 2.587, 16.994], [8.049, 4.033, 21.885], [6.304, 1.624, 23.896], [8.049, 8.026, 23.472], [9.798, 4.069, 23.842], [6.302, 0.189, 22.37], [6.63, 9.685, 17.453], [0.769, 7.598, 18.503], [4.499, 6.219, 19.534], [9.709, 6.306, 18.127], [8.104, 0.724, 18.551], [1.049, 2.777, 23.475], [2.711, 10.42, 20.27], [2.8, 5.439, 22.376], [9.794, 9.319, 23.844], [5.788, 7.949, 19.314], [8.721, 2.165, 12.505], [3.47, 1.758, 16.388], [7.224, 1.228, 13.159], [5.563, 1.985, 12.55], [9.308, 3.448, 13.736], [6.233, 5.353, 20.261], [7.4, 4.177, 16.047], [9.483, 1.007, 16.534], [1.019, 2.148, 17.559], [1.134, 5.117, 15.59], [1.069, 10.24, 18.316], [2.62, 7.864, 17.43], [4.045, 6.277, 15.089], [8.885, 8.446, 12.004], [4.486, 4.248, 18.548], [6.295, 0.092, 14.922], [4.904, 9.328, 12.941], [4.428, 6.728, 17.532], [8.351, 7.797, 18.54], [10.01, 1.094, 18.683], [5.192, 8.162, 15.41]]}, "structure_after_r2SCAN": {"cell_angstrom": [10.5, 10.5, 29.0], "elements": "O O O O O O O O O O Si O O Si O Si O Si Si Si O O Si O Si Si O O O O O O O O O Si Si Si Si O O O O Si Si Si Si O O O O O O Si O Si Si Si O Si Si O O O Si O O O O O O O O O Hf O O Hf O O O O Hf Hf O Hf Hf O O O O O O O Hf Hf Hf O O O Hf O O O O Hf O O O O O Hf Hf O O O O Hf O O O Hf Hf O O Hf Hf O O O Hf O Hf O O Hf Hf O Hf O Hf O O O O Sc O Sc O Sc O O Sc O Sc Sc Sc O O O O O Sc O", "tags": "11111101011001100110110011000111111010000000110010101101010001010100000021221212222211112112111112211221111222121222221121212211222221111121221111111111111111111111", "positions_angstrom": [[1.808, 5.431, 11.302], [3.466, 6.581, 13.059], [9.619, 9.92, 11.0], [1.27, 0.546, 10.126], [9.711, 4.878, 11.145], [0.315, 4.639, 13.411], [4.453, 9.65, 6.863], [9.98, 3.148, 15.283], [8.537, 1.467, 6.414], [8.468, 7.123, 10.62], [3.34, 5.558, 11.844], [7.376, 3.233, 5.101], [0.946, 4.693, 7.103], [3.807, 2.529, 12.397], [5.627, 0.074, 10.638], [6.876, 3.673, 9.024], [5.668, 2.308, 6.626], [4.616, 9.436, 14.371], [1.677, 2.083, 10.377], [7.638, 4.477, 6.142], [7.453, 4.737, 10.061], [6.958, 2.115, 9.534], [7.037, 1.801, 5.886], [3.736, 7.984, 8.922], [-0.2, 1.721, 15.906], [10.387, 10.286, 9.664], [4.227, 7.091, 6.515], [0.634, 2.072, 6.694], [2.06, 8.692, 6.996], [8.813, 7.544, 13.728], [3.783, 4.137, 12.476], [4.207, 5.897, 10.535], [9.492, 6.158, 15.912], [0.829, 2.909, 11.513], [7.91, 4.988, 14.207], [10.15, 5.696, 7.126], [8.33, 6.479, 14.774], [1.544, 3.213, 7.432], [5.978, 0.838, 9.273], [6.539, 0.26, 5.509], [0.088, 8.867, 8.828], [5.784, 6.479, 8.491], [7.687, 3.846, 7.64], [4.573, 2.698, 7.752], [5.752, 9.288, 11.595], [4.855, 7.072, 9.669], [0.469, 8.68, 7.246], [9.09, 5.178, 6.001], [5.714, 7.966, 10.708], [5.279, 3.87, 8.666], [0.842, 0.841, 15.005], [10.352, 9.984, 6.471], [3.177, 2.061, 10.989], [2.45, 0.999, 14.782], [9.738, 0.863, 8.601], [0.616, 4.496, 11.82], [5.798, 6.813, 6.884], [8.791, 5.678, 10.065], [4.536, 1.378, 8.708], [9.944, 0.983, 7.0], [3.575, 8.362, 7.333], [7.141, 9.558, 12.381], [6.461, 5.6, 6.055], [7.078, 6.825, 15.759], [6.073, 9.755, 6.726], [2.83, 2.023, 13.632], [9.519, 5.755, 8.62], [6.605, 8.215, 6.574], [3.15, 3.108, 7.091], [6.627, 10.364, 8.141], [1.504, 2.949, 9.02], [10.481, 7.232, 6.729], [3.955, 1.084, 21.859], [9.229, 9.865, 19.957], [0.453, 7.805, 23.249], [0.45, 9.059, 21.665], [6.027, 2.49, 19.799], [5.702, 5.221, 22.148], [7.434, 2.25, 14.788], [0.455, 6.334, 21.861], [5.701, 3.846, 23.618], [7.449, 9.061, 21.666], [9.203, 5.222, 22.148], [3.955, 2.554, 23.25], [1.948, 2.378, 19.444], [0.536, 3.839, 19.419], [2.121, 0.82, 18.024], [7.681, 4.563, 17.681], [7.452, 6.337, 21.858], [9.204, 5.204, 19.922], [3.037, 9.457, 17.56], [0.456, 3.808, 21.669], [0.319, 4.788, 17.715], [5.699, 10.167, 20.135], [4.015, 3.416, 16.462], [0.632, 8.807, 19.634], [6.872, 0.806, 16.367], [2.205, 1.406, 23.676], [2.202, 3.847, 23.627], [5.148, 4.726, 15.51], [7.471, 3.757, 19.54], [9.198, 1.407, 23.676], [2.205, 6.658, 23.676], [9.249, 2.657, 19.466], [2.566, 4.349, 15.529], [5.779, 7.617, 17.004], [2.551, 7.708, 19.448], [5.702, 9.098, 23.624], [7.453, 1.089, 21.85], [3.953, 6.336, 21.857], [1.763, 6.79, 15.56], [9.2, -0.029, 22.149], [4.105, 2.689, 19.821], [5.702, 6.655, 23.675], [9.203, 6.657, 23.674], [3.959, 9.06, 21.664], [3.95, 3.809, 21.667], [2.202, -0.028, 22.148], [2.205, 5.073, 20.057], [3.994, 0.984, 18.812], [0.452, 1.084, 21.865], [3.973, 9.378, 19.408], [3.954, 7.805, 23.248], [3.135, 10.06, 14.648], [2.203, 9.098, 23.617], [7.453, 2.555, 23.245], [7.27, 9.305, 19.303], [5.819, 2.423, 16.767], [7.453, 3.813, 21.663], [5.707, 1.404, 23.673], [7.452, 7.806, 23.25], [9.201, 3.849, 23.62], [5.705, -0.031, 22.148], [6.114, 9.498, 17.322], [0.191, 7.433, 18.28], [3.931, 6.029, 19.296], [9.16, 6.112, 17.94], [7.563, 0.571, 18.347], [0.453, 2.557, 23.253], [2.132, 10.212, 20.056], [2.204, 5.219, 22.153], [9.198, 9.098, 23.621], [5.224, 7.754, 19.118], [8.421, 2.051, 12.324], [2.978, 1.607, 16.238], [6.938, 1.134, 13.041], [5.265, 2.003, 12.672], [8.989, 3.407, 13.454], [5.653, 5.157, 20.042], [6.967, 3.992, 15.766], [9.002, 0.827, 16.324], [0.482, 1.998, 17.375], [0.684, 4.98, 15.445], [0.515, 10.066, 18.105], [2.065, 7.694, 17.221], [3.595, 6.139, 14.924], [8.777, 8.456, 11.942], [3.937, 4.048, 18.333], [5.841, -0.049, 14.804], [4.639, 9.252, 12.766], [3.902, 6.552, 17.307], [7.761, 7.581, 18.324], [9.463, 0.909, 18.471], [4.686, 8.06, 15.258]]}, "run_times": ["melt and quench of 2 cells with the learned potential PET-MAD, 64 runs (164 atoms): 3,988 to 5,623 s each on 4 vCPUs (AMD EPYC).", "r²SCAN relaxation, 127 runs (164 atoms): 100 to 1,087 s each on 16 vCPUs (AMD EPYC, Intel Xeon).", "HSE06 single point, 4 runs (164 atoms): 388 to 533 s each on 16 vCPUs (AMD EPYC)."]}